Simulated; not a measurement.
{"formula": "VSi2", "space_group": "P6_422", "property": "sound speeds, the Debye temperature, and rough estimates of the thermal conductivity", "method": {"name": "Christoffel's equation for sound, starting from the crystal as relaxed in optB86b-vdW", "program": "VASP 6.6.1", "run_in": "optB86b-vdW", "by_quantity": ["Debye temperature, longitudinal speed of sound, transverse speed of sound: optB86b-vdW, from the elastic constants"], "in_general": "The elastic constants, from strained cells in the ground state's own method, give the speeds and the Debye temperature. Cahill's model gives the conductivity of a glass, and Slack's formula a rough one for the crystal, with no scattering calculated and the anharmonicity guessed from Poisson's ratio. In our test on 51 measured crystals, with r²SCAN's elastic constants, Slack's was typically off by a factor of 2.6, either way. The ground state's own program gives the stresses. Our own scripts fit the elastic constants to them, and apply the published formulas."}, "values": {"longitudinal_sound_speed_of_a_polycrystal_in_km/s": 8.95, "shear_sound_speed_of_a_polycrystal_in_km/s": 5.64, "Debye_mean_of_the_sound_speeds_in_km/s": 6.21, "highest_sound_speed_in_any_direction_in_km/s": 9.67, "lowest_sound_speed_in_any_direction_in_km/s": 5.37, "acoustic_impedance_of_a_polycrystal_in_MRayl": 41.8, "Debye_temperature_from_the_elastic_constants_in_K": 792, "least_lattice_thermal_conductivity_at_300_K_by_Cahill's_model_in_W/(m_K)": 1.47, "lattice_thermal_conductivity_at_300_K_by_Slack's_formula_in_W/(m_K)": null}, "structure": {"cell": {"a": 4.557, "c": 6.356}, "sites": [["V", "3c", 0.5, 0, 0], ["Si", "6i", 0.1631, 0.3262, 0]], "relaxed_in": "optB86b-vdW", "starting_structure": "a measured one from the Crystallography Open Database"}, "notes_on_the_results": {"notes": ["Sound, from the elastic constants by VASP's optB86b-vdW: in a polycrystal 8.95 km/s lengthwise and 5.64 in shear, from a bulk modulus of 176 GPa, a shear modulus of 149 GPa and a density of 4.67 g/cm³. Its acoustic impedance is 41.8 MRayl.", "The three waves' speeds in km/s are 8.88, 5.76 and 5.37 along a; 9.67, 5.37 and 5.37 along c. Over all directions they range from 5.37 to 9.67.", "Debye temperature: 792 K, from a mean speed of 6.21 km/s, which is over the single crystal's directions and weights the slowest waves most.", "Cahill's model gives 1.47 W/(m K) at 300 K for the conductivity that its lattice would have as a glass, which is roughly the least that it could have.", "In optB86b-vdW it is a metal, whose electrons carry and scatter heat, so Slack's estimate is left out."]}, "run_times": {"this_calculation": ["The learned potential PET-OMat, finite-difference Hessian to precondition DFT's relaxation, 4 runs (9 atoms): 11 to 12 s each on 4 vCPUs (AMD EPYC), summing to 47 s.", "VASP, optB86b-vdW relaxation in a fixed cell for the elastic constants, 4 runs (9 atoms, 1,521 k-points): from 90 s (2 steps) to 12 min (3 steps) on 16 vCPUs (AMD EPYC), summing to 22 min.", "Together these used 5.8 vCPU-hours."]}}